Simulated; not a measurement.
{"series": "Ions by the loss of Cp from MCp(OH)3, in the gas", "what_changes": "the central atom, M", "about": "These values are gathered from the members' own records, and the series may have further members that aren't given here. A pair of members is compared in the methods that have both. The methods disagree on it if two put it in opposite orders, each by more than any stated margin, and it's otherwise too close to tell if one is within that margin. Signs are counted likewise. A percentage is null where the mean size is within the margin. Agreement between methods doesn't show that they're right.", "quantities": [{"quantity": "the threshold at 0 K of dissociative attachment, with the electron on what is lost, in eV", "methods_and_checks": ["A threshold is the least energy that an electron has to bring for the parts at rest, with no barrier or resonance calculated, and a negative one means that the step gives out energy. Single points in PySCF, in a triple-zeta basis with diffuse functions (quadruple zeta for CCSD(T)), on ωB97X-D3(BJ) structures, with a shared spin–orbit shift and, unless the value is vertical, zero-point energy. A member may never have been made. Each ion has the lowest form that any start reached. Other isomers weren't searched for, and may lie lower. Thresholds of attachment aren't checked against measurements."], "members": [{"member": "e⁻ + TiCp(OH)3 → Ti(OH)3 + Cp⁻", "ωB97M-V": 1.0, "PBE0-D3(BJ)": 1.14, "r²SCAN-D4": 1.37, "B2GP-PLYP-D3(BJ)": 1.27}, {"member": "e⁻ + ZrCp(OH)3 → Zr(OH)3 + Cp⁻", "ωB97M-V": 2.17, "PBE0-D3(BJ)": 2.12, "r²SCAN-D4": 2.09, "B2GP-PLYP-D3(BJ)": 2.22}, {"member": "e⁻ + HfCp(OH)3 → Hf(OH)3 + Cp⁻", "ωB97M-V": 2.4, "PBE0-D3(BJ)": 2.29, "r²SCAN-D4": 2.27, "B2GP-PLYP-D3(BJ)": 2.41}], "agreement": {"margin": 0.05, "all methods": {"on_each_member's_sign": {"agree": 3, "disagree": 0}, "on_each_pair's_order": {"agree": 3, "disagree": 0}}, "PBE0-D3(BJ) against ωB97M-V": {"on_each_member's_sign": {"agree": 3, "disagree": 0}, "on_each_pair's_order": {"agree": 3, "disagree": 0}, "mean_difference": -0.00667, "mean_absolute_difference_as_percent_of_the_mean_size": 5.4, "mean_absolute_difference_in_changes_between_members_as_percent_of_their_mean_size": 17.9}, "r²SCAN-D4 against ωB97M-V": {"on_each_member's_sign": {"agree": 3, "disagree": 0}, "on_each_pair's_order": {"agree": 3, "disagree": 0}, "mean_difference": 0.0533, "mean_absolute_difference_as_percent_of_the_mean_size": 10.4, "mean_absolute_difference_in_changes_between_members_as_percent_of_their_mean_size": 35.7}, "B2GP-PLYP-D3(BJ) against ωB97M-V": {"on_each_member's_sign": {"agree": 3, "disagree": 0}, "on_each_pair's_order": {"agree": 3, "disagree": 0}, "mean_difference": 0.11, "mean_absolute_difference_as_percent_of_the_mean_size": 5.9, "mean_absolute_difference_in_changes_between_members_as_percent_of_their_mean_size": 18.6}}}, {"quantity": "the threshold at 0 K of dissociative ionisation, in eV", "methods_and_checks": ["A threshold is the least energy that an electron has to bring for the parts at rest, with no barrier or resonance calculated, and a negative one means that the step gives out energy. Single points in PySCF, in a triple-zeta basis with diffuse functions (quadruple zeta for CCSD(T)), on ωB97X-D3(BJ) structures, with a shared spin–orbit shift and, unless the value is vertical, zero-point energy. A member may never have been made. Each ion has the lowest form that any start reached. Other isomers weren't searched for, and may lie lower. The check that follows covers only the members that are marked as within it. On 16 measured thresholds of dissociative ionisation (of halomethanes, three hydrides and three carbonyls), ωB97M-V is off by a mean of 0.25 eV (2.1%), which passes the limit of 3% that was set beforehand, as do its trends."], "members": [{"member": "e⁻ + TiCp(OH)3 → Ti(OH)3⁺ + Cp + 2 e⁻", "ωB97M-V": 10.24, "PBE0-D3(BJ)": 10.21, "r²SCAN-D4": 10.19, "B2GP-PLYP-D3(BJ)": 10.39}, {"member": "e⁻ + ZrCp(OH)3 → Zr(OH)3⁺ + Cp + 2 e⁻", "ωB97M-V": 10.27, "PBE0-D3(BJ)": 10.19, "r²SCAN-D4": 10.12, "B2GP-PLYP-D3(BJ)": 10.41}, {"member": "e⁻ + HfCp(OH)3 → Hf(OH)3⁺ + Cp + 2 e⁻", "ωB97M-V": 10.56, "PBE0-D3(BJ)": 10.44, "r²SCAN-D4": 10.41, "B2GP-PLYP-D3(BJ)": 10.67}], "agreement": {"margin": 0.05, "all methods": {"on_each_member's_sign": {"agree": 3, "disagree": 0}, "on_each_pair's_order": {"agree": 2, "disagree": 0, "too_close_to_tell": 1}}, "PBE0-D3(BJ) against ωB97M-V": {"on_each_member's_sign": {"agree": 3, "disagree": 0}, "on_each_pair's_order": {"agree": 2, "disagree": 0, "too_close_to_tell": 1}, "mean_difference": -0.0767, "mean_absolute_difference_as_percent_of_the_mean_size": 0.7, "mean_absolute_difference_in_changes_between_members_as_percent_of_their_mean_size": 28.1}, "r²SCAN-D4 against ωB97M-V": {"on_each_member's_sign": {"agree": 3, "disagree": 0}, "on_each_pair's_order": {"agree": 2, "disagree": 0, "too_close_to_tell": 1}, "mean_difference": -0.117, "mean_absolute_difference_as_percent_of_the_mean_size": 1.1, "mean_absolute_difference_in_changes_between_members_as_percent_of_their_mean_size": 31.2}, "B2GP-PLYP-D3(BJ) against ωB97M-V": {"on_each_member's_sign": {"agree": 3, "disagree": 0}, "on_each_pair's_order": {"agree": 2, "disagree": 0, "too_close_to_tell": 1}, "mean_difference": 0.133, "mean_absolute_difference_as_percent_of_the_mean_size": 1.3, "mean_absolute_difference_in_changes_between_members_as_percent_of_their_mean_size": 12.5}}}, {"quantity": "the threshold at 0 K of dissociative attachment, with the electron on what remains, in eV", "methods_and_checks": ["A threshold is the least energy that an electron has to bring for the parts at rest, with no barrier or resonance calculated, and a negative one means that the step gives out energy. Single points in PySCF, in a triple-zeta basis with diffuse functions (quadruple zeta for CCSD(T)), on ωB97X-D3(BJ) structures, with a shared spin–orbit shift and, unless the value is vertical, zero-point energy. A member may never have been made. Each ion has the lowest form that any start reached. Other isomers weren't searched for, and may lie lower. Thresholds of attachment aren't checked against measurements."], "members": [{"member": "e⁻ + TiCp(OH)3 → Ti(OH)3⁻ + Cp", "ωB97M-V": 2.6, "PBE0-D3(BJ)": 2.8, "r²SCAN-D4": 2.94, "B2GP-PLYP-D3(BJ)": 2.93}, {"member": "e⁻ + ZrCp(OH)3 → Zr(OH)3⁻ + Cp", "ωB97M-V": 3.73, "PBE0-D3(BJ)": 3.64, "r²SCAN-D4": 3.6, "B2GP-PLYP-D3(BJ)": 3.78}, {"member": "e⁻ + HfCp(OH)3 → Hf(OH)3⁻ + Cp", "ωB97M-V": 3.74, "PBE0-D3(BJ)": 3.6, "r²SCAN-D4": 3.62, "B2GP-PLYP-D3(BJ)": 3.79}], "agreement": {"margin": 0.05, "all methods": {"on_each_member's_sign": {"agree": 3, "disagree": 0}, "on_each_pair's_order": {"agree": 2, "disagree": 0, "too_close_to_tell": 1}}, "PBE0-D3(BJ) against ωB97M-V": {"on_each_member's_sign": {"agree": 3, "disagree": 0}, "on_each_pair's_order": {"agree": 2, "disagree": 0, "too_close_to_tell": 1}, "mean_difference": -0.01, "mean_absolute_difference_as_percent_of_the_mean_size": 4.3, "mean_absolute_difference_in_changes_between_members_as_percent_of_their_mean_size": 29.8}, "r²SCAN-D4 against ωB97M-V": {"on_each_member's_sign": {"agree": 3, "disagree": 0}, "on_each_pair's_order": {"agree": 2, "disagree": 0, "too_close_to_tell": 1}, "mean_difference": 0.03, "mean_absolute_difference_as_percent_of_the_mean_size": 5.9, "mean_absolute_difference_in_changes_between_members_as_percent_of_their_mean_size": 41.2}, "B2GP-PLYP-D3(BJ) against ωB97M-V": {"on_each_member's_sign": {"agree": 3, "disagree": 0}, "on_each_pair's_order": {"agree": 2, "disagree": 0, "too_close_to_tell": 1}, "mean_difference": 0.143, "mean_absolute_difference_as_percent_of_the_mean_size": 4.3, "mean_absolute_difference_in_changes_between_members_as_percent_of_their_mean_size": 24.6}}}]}